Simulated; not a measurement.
{"formula": "Sr3Pd2Si4", "space_group": "C2/m", "property": "optical response and colour of a metal", "method": {"name": "r²SCAN", "program": "dft", "known_error": "In our tests on 21 metals, its reflectance near 633 nm missed the measured one by 4 percentage points in the median, but by 19 to 28 in copper, TiN and AuAl₂, and in an earlier test by 38 in VN."}, "notes": ["The spectrum is that of independent particles, without local fields or spin–orbit coupling. The free electrons' damping isn't calculated, but taken as 0.1 eV. The transitions between bands are smeared by 0.1 eV, and their lifetimes, which would smooth peaks and dips, are left out.", "The lowest plasmon is taken as the first energy at which ε₁ rises through zero with an ε₂ under 2, or under 5 if that zero is sharp. The strongest peak of energy loss can lie far higher. Over 8 eV ε₁ often grazes zero, so the plasmon can be many eV wide, and another zero could have counted. Its energy hasn't been tested against measurement."], "values": {"unscreened_plasma_energy_of_free_electrons_eV": 3.75, "least_unscreened_plasma_energy_over_polarisations_eV": 1.01, "polarisation_of_plasmon_and_onset": "in the direction in which the crystal conducts best", "lowest_plasmon_eV": 12.92, "interband_onset_eV": null, "reflectance_percent": {"450 nm": 36, "550 nm": 47, "633 nm": 48, "650 nm": 48}, "permittivity_at_633_nm": {"ε1": -0.44, "ε2": 12}, "dip_in_reflectance": {"wavelength_nm": 430, "reflectance_percent": 34}, "interband_ε2": {"0.5 eV": 31, "0.75 eV": 24, "1 eV": 11, "1.25 eV": 9.9, "1.5 eV": 13, "2 eV": 11, "3 eV": 9.0, "5 eV": 5.8}, "plasmonic_quality_−ε1/ε2_at_633_nm": 0.04, "colour_CIELAB": {"L*": 73, "a*": 0, "b*": 12, "C*": 12}, "sunlight_absorbed_by_an_opaque_piece_percent": 51, "daylight_through_a_10_nm_film_percent": 41, "width_of_hyperbolic_range_eV": 0.81, "absorption_of_a_small_sphere_in_water_um2_per_um3": {"400 to 700 nm": 20, "700 to 1350 nm": 6.3}, "mean_interband_ε2_from_800_to_2500_nm": 17}, "structure": {"cell": {"a": 12.048, "b": 3.984, "c": 8.809, "beta": 95.76}, "sites": [["Sr", "2a", 0, 0, 0], ["Sr", "4i", 0.3308, 0, 0.3334], ["Pd", "4i", 0.3908, 0, 0.7225], ["Si", "4i", 0.0517, 0, 0.3916], ["Si", "4i", 0.2804, 0, 0.9398]], "relaxed_in": "r²SCAN", "starting_structure": "a calculated one from the Alexandria database"}, "ground_state": {"method": "r²SCAN", "program": "dft", "energy_above_hull_meV_per_atom": 21, "magnetic_order": "none"}, "notes_on_the_results": {"notes": ["A reflectance is a flat surface's at normal incidence, and the colour is that of its mirror reflection in daylight. They and ε are means over polarisations. The film is free-standing, and the sunlight is AM1.5G. The sphere is far smaller than the wavelength, and a value for a range is a mean over photon energy. The dip is the lowest clear local minimum from 390 to 750 nm, and its place is only rough.", "The crystal is so anisotropic that the film is calculated from the whole tensor of ε, and not from its mean. The film's value is the daylight that passes through flat grains which are much wider than the wavelength, averaged over all their orientations, for unpolarised light that falls face on. A single crystal 10 nm thick would pass 36 to 46%, depending on its orientation. A film whose grains are far smaller than its thickness would pass 42%, by Bruggeman's effective medium. We haven't tested either model of the grains against a measured film, and grains of a size between them can give a value outside both.", "The free electrons' plasma energy is 3.75 eV (5.2 along b, 3.7 at 31° from c and 1.0 at 37° from a). The plasmon is given for light polarised in the direction in which the crystal conducts best. That polarisation's ε₁ first rises through zero at 2.50 eV, but with an ε₂ of 6.4 that is too damped to count as a plasmon. The lowest zero that is sharp, or has little loss, is the plasmon at 12.92 eV.", "Up to 8 eV, the mean ε₂ of the transitions between bands has local peaks of 13 at 1.5 eV and 11 at 3.2 eV. For light polarised in the direction in which the crystal conducts best, the ε₂ of the transitions between bands is already over 1 at 0.3 eV, the lowest energy that is looked at, so no onset is given. A clear window, in which it stays under 1 just above the plasmon, is looked for only where the plasmon lies under 5 eV.", "At 633 nm, by axis, ε is −5.6 + 13i along b, −5.2 + 16i at 31° from c and 9.5 + 5.7i at 37° from a. Depending on the polarisation, the reflectance runs from 31 to 57%, a contrast of 27 points by the unrounded values.", "Between 0.5 and 5 eV, a small sphere of it in water absorbs with its most prominent peak at 2.44 eV, where its cross-section for each volume is 28 μm² per μm³ and ε is −2.4 + 6.5i for the polarisation that absorbs most. By 5 eV that cross-section has risen further, to 79. The sphere's plasmon needs ε₁ near −3.5 and a small ε₂.", "From 0.37 eV to 1.18 eV the crystal is hyperbolic: ε₁ is negative for one polarisation and positive for another, and in both larger in size than ε₂. The loss matters least at 0.88 eV, where ε is −36 + 18i along b and 9.9 + 1.9i at 40° from a. Its lower end is set by the positive ε₁, and just beyond it ε is 3.7 + 3.8i at 37° from a. Its upper end is set by the negative ε₁, and just beyond it ε is −10 + 11i along b."]}, "run_times": {"this_property": ["r²SCAN single point with independent-particle optics (9 atoms, 324 k-points, 128 bands, k·p interpolation between the k-points): 43 s on 16 vCPUs (AMD EPYC)."]}}